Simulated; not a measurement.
{"formula": "Pd4Pt4Bi", "space_group": "I4/mmm", "property": "optical response and colour of a metal", "method": {"name": "r²SCAN", "program": "dft", "known_error": "In our tests on 21 metals, its reflectance near 633 nm missed the measured one by 4 percentage points in the median, but by 19 to 28 in copper, TiN and AuAl₂, and in an earlier test by 38 in VN."}, "notes": ["The spectrum is that of independent particles, without local fields or spin–orbit coupling. The free electrons' damping isn't calculated, but taken as 0.1 eV. The transitions between bands are smeared by 0.1 eV, and their lifetimes, which would smooth peaks and dips, are left out.", "A reflectance is a flat surface's at normal incidence, and the colour is that of its mirror reflection in daylight. They and ε are means over polarisations. The film is free-standing and has that mean ε, and the sunlight is AM1.5G. The sphere is far smaller than the wavelength, and a value for a range is a mean over photon energy.", "The lowest plasmon is taken as the first energy at which ε₁ rises through zero with an ε₂ under 2, or under 5 if that zero is sharp. The strongest peak of energy loss can lie far higher. Over 8 eV ε₁ often grazes zero, so the plasmon can be many eV wide, and another zero could have counted. Its energy hasn't been tested against measurement."], "structure": {"cell": {"a": 8.515, "c": 3.969}, "sites": [["Pd", "8h", 0.3306, 0.3306, 0], ["Pt", "8i", 0.3378, 0, 0], ["Bi", "2a", 0, 0, 0]], "relaxed_in": "r²SCAN", "starting_structure": "a calculated one from the Alexandria database"}, "values": {"unscreened_plasma_energy_of_free_electrons_eV": 4.81, "least_unscreened_plasma_energy_over_polarisations_eV": 4.62, "polarisation_of_plasmon_and_onset": "along c", "lowest_plasmon_eV": 21.93, "interband_onset_eV": null, "reflectance_percent": {"450 nm": 65, "550 nm": 67, "633 nm": 71, "650 nm": 71}, "permittivity_at_633_nm": {"ε1": -16, "ε2": 26}, "interband_ε2": {"0.5 eV": 115, "0.75 eV": 81, "1 eV": 57, "1.25 eV": 46, "1.5 eV": 38, "2 eV": 24, "3 eV": 12, "5 eV": 5.0}, "plasmonic_quality_−ε1/ε2_at_633_nm": 0.63, "colour_CIELAB": {"L*": 86, "a*": 1, "b*": 3, "C*": 3}, "sunlight_absorbed_by_an_opaque_piece_percent": 29, "daylight_through_a_10_nm_film_percent": 19, "width_of_hyperbolic_range_eV": 0.0, "absorption_of_a_small_sphere_in_water_um2_per_um3": {"400 to 700 nm": 14, "700 to 1350 nm": 3.1}, "mean_interband_ε2_from_800_to_2500_nm": 63}, "ground_state": {"method": "r²SCAN", "program": "dft", "energy_above_hull_meV_per_atom": 17, "magnetic_order": "none"}, "notes_on_the_results": {"notes": ["The free electrons' plasma energy is 4.81 eV (4.6 across c and 5.2 along c). The plasmon is given for light polarised along c, where the crystal conducts best. That polarisation's ε₁ first rises through zero at 6.02 eV, but with an ε₂ of 4.9 that is too damped to count as a plasmon. With such a loss a zero counts only if its width is under a fifth of its energy, and this one's width is more than that energy. The lowest zero that is sharp, or has little loss, is the plasmon at 21.93 eV.", "For light polarised along c, the ε₂ of the transitions between bands is already over 1 at 0.3 eV, the lowest energy that is looked at, so no onset is given. A clear window, in which it stays under 1 just above the plasmon, is looked for only where the plasmon lies under 5 eV.", "The absorption of a small sphere of it in water has no strong, clear peak between 0.5 and 5 eV, but rises to 86 μm² per μm³ by 5 eV. The sphere's plasmon needs ε₁ near −3.5 and a small ε₂.", "From 6.02 eV to 6.67 eV, ε₁ is negative for one polarisation and positive for another, and that is the widest of several such stretches. But to count as hyperbolic it has to be larger in size than ε₂ in both, and no such range is 0.05 eV wide. Within that stretch it comes nearest at 6.48 eV, where ε is −0.93 + 5.1i across c and 0.56 + 5.1i along c."]}, "run_times": {"this_property": ["r²SCAN single point with independent-particle optics (9 atoms, 375 k-points, 166 bands, k·p interpolation between the k-points): 94 s on 4 vCPUs (AMD EPYC)."]}}